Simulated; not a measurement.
{"formula": "YRh3B2", "space_group": "P6/mmm", "property": "surface energy and work function", "of": {"face": "(0 0 0 1)", "terminations": ["half a plane of Rh, with YB2 at 1.56 Å beneath it as cut", "half a plane of Rh, with YB2 at 1.56 Å beneath it as cut"]}, "method": {"name": "r²SCAN on a slab", "program": "dft", "known_error": "In our r²SCAN tests, work functions were 0.2 eV too low on average and up to 0.7 (37 faces of 16 crystals), and five elements' mean surface energies within 21% of measurement; compounds' are untested."}, "notes": ["The surface stress is rough: in our test on one face of a metal, it went from 0.8 to 1.9 N/m with the mesh and the thickness.", "The cut leaves half of one plane on each side, and a face that ends in a whole plane can have very different values.", "The cut breaks 27.8 Rh–Rh (2.70 to 3.11 Å), 23.8 Rh–B (2.20 Å), 23.8 Y–Rh (3.11 Å) and 4.0 Y–Y (3.11 Å) bonds per nm², for the two new faces together.", "The slab's two sides end in the same planes, but their atoms may lie differently, so its energy and stress are their means, and any pair of numbers has one for each.", "The slab is bare and stoichiometric. A learned potential (PET-OMat) chose its cut and starting positions, from which r²SCAN relaxed it, with its middle held. A reconstruction may have been missed, and no other thickness was tried."], "values": {"mean_surface_energy_J_per_m2": 2.2, "work_function_eV": [4.1, 4.1], "mean_tensile_surface_stress_averaged_over_directions_N_per_m": 0.7, "outer_atoms_move_out_from_slab_middle_A": [{"Rh": {"least": -0.36, "greatest": -0.24}}, {"Rh": -0.35}]}, "structure": {"cell": {"a": 5.394, "c": 3.114}, "sites": [["Y", "1a", 0, 0, 0], ["Rh", "3g", 0.5, 0, 0.5], ["B", "2c", "1/3", "2/3", 0]], "relaxed_in": "r²SCAN", "starting_structure": "a calculated one from the Materials Project", "slab": {"atoms": 60, "thickness_A": 15.6, "surface_cell": {"a": 5.39, "b": 9.34, "gamma": 90.0}}}, "ground_state": {"method": "r²SCAN", "program": "dft", "energy_above_hull_meV_per_atom": 2, "magnetic_order": "none"}, "notes_on_the_results": {"notes": ["Another cut of this face gives 2.18 J/m², as the mean of its two sides.", "Another cut of this face gives 2.26 J/m²."]}, "run_times": {"this_property": ["The learned potential PET-OMat, first guess at the structure, which DFT may not use (6 atoms): 9 s on 4 vCPUs (AMD EPYC).", "The learned potential PET-OMat, screening and relaxations of candidate slabs, 3 runs (at most 112 atoms): from 41 s (1 face) to 4.0 min (11 faces) on 16 vCPUs (AMD EPYC), summing to 6.1 min.", "r²SCAN relaxation in a fixed cell, 6 runs (cell with vacuum): from 13 s (18 atoms, 84 k-points, 4 steps) to 92 s (36 atoms, 36 k-points, 6 steps) on 16 vCPUs, summing to 5.6 min.", "r²SCAN single point, 8 runs: from 12 s (12 atoms, 1,386 k-points) to 86 s (60 atoms, 66 k-points, cell with vacuum) on 16 vCPUs (AMD EPYC), summing to 6.3 min.", "r²SCAN single point, 2 runs (6 atoms): 41 s (2,592 k-points) and 43 s (2,772 k-points) on 4 vCPUs (Intel Xeon).", "Together these used 4.9 vCPU-hours.", "These runs were for 6 cuts of its faces together."]}}